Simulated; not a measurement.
{"formula": "Lu2CrH6", "space_group": "Fm-3m", "property": "effective masses", "method": {"name": "r²SCAN without spin–orbit coupling or phonons, as the bare bands' conductivity masses, averaged over each edge's carriers at 300 K", "program": "The DFT code and BoltzTraP2 26.3.1"}, "notes": ["The distance to the next band is the least at one k-point, among the states within 0.1 eV of the edge.", "The remaining notes are on the crystal's structure and ground state.", "r²SCAN puts the magnetic metals Cr, Fe and Co too low in energy beside many of their compounds, so this crystal's energy above the hull may be too high."], "caution": "Some of these results are doubtful; see the notes after them.", "values": {"electron_mass_mₑ": 0.49, "electron_density_of_states_mass_mₑ": 0.98, "effective_density_of_conduction_states_at_300_K_per_cm3": 2.4e+19, "conduction_bottom_at": "X", "distance_to_the_next_conduction_band_eV": 1.15, "hole_mass_mₑ": 4.9, "hole_density_of_states_mass_mₑ": 23, "effective_density_of_valence_states_at_300_K_per_cm3": 2.8e+21, "valence_top_at": "W", "distance_to_the_next_valence_band_eV": 0.0}, "structure": {"cell": {"a": 6.793}, "sites": [["Lu", "8c", 0.25, 0.25, 0.25], ["Cr", "4a", 0, 0, 0], ["H", "24e", 0.2501, 0, 0]], "relaxed_in": "r²SCAN", "starting_structure": "a calculated one from the Alexandria database"}, "ground_state": {"method": "r²SCAN", "program": "dft", "energy_above_hull_meV_per_atom": 69, "magnetic_order": "none"}, "notes_on_the_results": {"notes": ["With spin–orbit coupling the valence top is at Γ, so the holes' masses may differ from these.", "The remaining notes are on the crystal's structure and ground state.", "At its size, the gap in r²SCAN is typically 20 to 40% too narrow, by our tests, and can be under half the real one."], "on_the_method": {"known_error": "We have no test on bands as narrow as its holes', whose masses depend strongly on the functional, and whose real carriers often hop as small polarons."}}, "run_times": {"this_property": ["r²SCAN single point with band energies, 6 runs (9 atoms, 7×7×7 k-mesh): from 5 s (bands at 3 k-points) to 15 s (bands at 320 k-points) on 4 vCPUs (Intel Xeon), summing to 62 s.", "BoltzTraP2, band interpolation and Boltzmann transport (9 atoms, 4 bands, 341 irreducible k-points): 20 s on 4 vCPUs (AMD EPYC).", "Together these used 5.5 vCPU-minutes."]}}